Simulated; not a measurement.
{"series": "Ions by the loss of I from SiClIₙ, in the gas", "what_changes": "the number of I ligands, n", "about": "These values are gathered from the members' own records, and the series may have further members that aren't given here. A pair of members is compared in the methods that have both. The methods disagree on it if two put it in opposite orders, each by more than any stated margin, and it's otherwise too close to tell if one is within that margin. Signs are counted likewise. A percentage is null where the mean size is within the margin. Agreement between methods doesn't show that they're right.", "quantities": [{"quantity": "the threshold at 0 K of dissociative attachment, with the electron on what is lost, in eV", "methods_and_checks": ["A threshold is the least energy that an electron has to bring for the parts at rest, with no barrier or resonance calculated, and a negative one means that the step gives out energy. Single points in PySCF, in a triple-zeta basis with diffuse functions (quadruple zeta for CCSD(T)), on ωB97X-D3(BJ) structures, with a shared spin–orbit shift and, unless the value is vertical, zero-point energy. A member may never have been made. Each ion has the lowest form that any start reached. Other isomers weren't searched for, and may lie lower. Thresholds of attachment aren't checked against measurements."], "members": [{"member": "e⁻ + SiClI → SiCl + I⁻", "ωB97M-V": -0.01, "PBE0-D3(BJ)": 0.01, "r²SCAN-D4": -0.04, "B2GP-PLYP-D3(BJ)": 0.01, "CCSD(T)": -0.08}, {"member": "e⁻ + SiClI2 → SiClI + I⁻", "ωB97M-V": -1.63, "PBE0-D3(BJ)": -1.26, "r²SCAN-D4": -1.24, "B2GP-PLYP-D3(BJ)": -1.36, "CCSD(T)": -1.55}, {"member": "e⁻ + SiClI3 → SiClI2 + I⁻", "ωB97M-V": -0.06, "PBE0-D3(BJ)": -0.11, "r²SCAN-D4": -0.25, "B2GP-PLYP-D3(BJ)": -0.03, "CCSD(T)": -0.1}], "agreement": {"margin": 0.05, "all methods": {"on_each_member's_sign": {"agree": 1, "disagree": 0, "too_close_to_tell": 2}, "on_each_pair's_order": {"agree": 2, "disagree": 0, "too_close_to_tell": 1}}, "PBE0-D3(BJ) against ωB97M-V": {"on_each_member's_sign": {"agree": 2, "disagree": 0, "too_close_to_tell": 1}, "on_each_pair's_order": {"agree": 2, "disagree": 0, "too_close_to_tell": 1}, "mean_difference": 0.113, "mean_absolute_difference_as_percent_of_the_mean_size": 25.9, "mean_absolute_difference_in_changes_between_members_as_percent_of_their_mean_size": 25.9}, "r²SCAN-D4 against ωB97M-V": {"on_each_member's_sign": {"agree": 2, "disagree": 0, "too_close_to_tell": 1}, "on_each_pair's_order": {"agree": 2, "disagree": 0, "too_close_to_tell": 1}, "mean_difference": 0.0567, "mean_absolute_difference_as_percent_of_the_mean_size": 35.9, "mean_absolute_difference_in_changes_between_members_as_percent_of_their_mean_size": 35.8}, "B2GP-PLYP-D3(BJ) against ωB97M-V": {"on_each_member's_sign": {"agree": 1, "disagree": 0, "too_close_to_tell": 2}, "on_each_pair's_order": {"agree": 2, "disagree": 0, "too_close_to_tell": 1}, "mean_difference": 0.107, "mean_absolute_difference_as_percent_of_the_mean_size": 18.8, "mean_absolute_difference_in_changes_between_members_as_percent_of_their_mean_size": 15.4}, "CCSD(T) against ωB97M-V": {"on_each_member's_sign": {"agree": 2, "disagree": 0, "too_close_to_tell": 1}, "on_each_pair's_order": {"agree": 2, "disagree": 0, "too_close_to_tell": 1}, "mean_difference": -0.01, "mean_absolute_difference_as_percent_of_the_mean_size": 11.2, "mean_absolute_difference_in_changes_between_members_as_percent_of_their_mean_size": 9.3}}}, {"quantity": "the threshold at 0 K of dissociative ionisation, in eV", "methods_and_checks": ["A threshold is the least energy that an electron has to bring for the parts at rest, with no barrier or resonance calculated, and a negative one means that the step gives out energy. Single points in PySCF, in a triple-zeta basis with diffuse functions (quadruple zeta for CCSD(T)), on ωB97X-D3(BJ) structures, with a shared spin–orbit shift and, unless the value is vertical, zero-point energy. A member may never have been made. Each ion has the lowest form that any start reached. Other isomers weren't searched for, and may lie lower. The check that follows covers only the members that are marked as within it. On 16 measured thresholds of dissociative ionisation (of halomethanes, three hydrides and three carbonyls), ωB97M-V is off by a mean of 0.25 eV (2.1%), which passes the limit of 3% that was set beforehand, as do its trends."], "members": [{"member": "e⁻ + SiClI → SiCl⁺ + I + 2 e⁻", "ωB97M-V": 10.04, "PBE0-D3(BJ)": 10.42, "r²SCAN-D4": 10.44, "B2GP-PLYP-D3(BJ)": 10.2, "CCSD(T)": 10.16}, {"member": "e⁻ + SiClI2 → SiClI⁺ + I + 2 e⁻", "ωB97M-V": 10.42, "PBE0-D3(BJ)": 10.66, "r²SCAN-D4": 10.61, "B2GP-PLYP-D3(BJ)": 10.53, "CCSD(T)": 10.48}, {"member": "e⁻ + SiClI3 → SiClI2⁺ + I + 2 e⁻", "ωB97M-V": 10.23, "PBE0-D3(BJ)": 10.33, "r²SCAN-D4": 10.24, "B2GP-PLYP-D3(BJ)": 10.23, "CCSD(T)": 10.2}], "agreement": {"margin": 0.05, "all methods": {"on_each_member's_sign": {"agree": 3, "disagree": 0}, "on_each_pair's_order": {"agree": 2, "disagree": 1}}, "PBE0-D3(BJ) against ωB97M-V": {"on_each_member's_sign": {"agree": 3, "disagree": 0}, "on_each_pair's_order": {"agree": 2, "disagree": 1}, "mean_difference": 0.24, "mean_absolute_difference_as_percent_of_the_mean_size": 2.3, "mean_absolute_difference_in_changes_between_members_as_percent_of_their_mean_size": 73.7}, "r²SCAN-D4 against ωB97M-V": {"on_each_member's_sign": {"agree": 3, "disagree": 0}, "on_each_pair's_order": {"agree": 2, "disagree": 1}, "mean_difference": 0.2, "mean_absolute_difference_as_percent_of_the_mean_size": 2.0, "mean_absolute_difference_in_changes_between_members_as_percent_of_their_mean_size": 102.6}, "B2GP-PLYP-D3(BJ) against ωB97M-V": {"on_each_member's_sign": {"agree": 3, "disagree": 0}, "on_each_pair's_order": {"agree": 2, "disagree": 0, "too_close_to_tell": 1}, "mean_difference": 0.09, "mean_absolute_difference_as_percent_of_the_mean_size": 0.9, "mean_absolute_difference_in_changes_between_members_as_percent_of_their_mean_size": 42.1}, "CCSD(T) against ωB97M-V": {"on_each_member's_sign": {"agree": 3, "disagree": 0}, "on_each_pair's_order": {"agree": 2, "disagree": 0, "too_close_to_tell": 1}, "mean_difference": 0.05, "mean_absolute_difference_as_percent_of_the_mean_size": 0.7, "mean_absolute_difference_in_changes_between_members_as_percent_of_their_mean_size": 39.5}}}, {"quantity": "the threshold at 0 K of dissociative attachment, with the electron on what remains, in eV", "methods_and_checks": ["A threshold is the least energy that an electron has to bring for the parts at rest, with no barrier or resonance calculated, and a negative one means that the step gives out energy. Single points in PySCF, in a triple-zeta basis with diffuse functions (quadruple zeta for CCSD(T)), on ωB97X-D3(BJ) structures, with a shared spin–orbit shift and, unless the value is vertical, zero-point energy. A member may never have been made. Each ion has the lowest form that any start reached. Other isomers weren't searched for, and may lie lower. Thresholds of attachment aren't checked against measurements."], "members": [{"member": "e⁻ + SiClI → SiCl⁻ + I", "ωB97M-V": 1.81, "PBE0-D3(BJ)": 1.67, "r²SCAN-D4": 1.6, "B2GP-PLYP-D3(BJ)": 1.76, "CCSD(T)": 1.64}, {"member": "e⁻ + SiClI2 → SiClI⁻ + I", "ωB97M-V": -0.14, "PBE0-D3(BJ)": 0.09, "r²SCAN-D4": 0.11, "B2GP-PLYP-D3(BJ)": 0.06, "CCSD(T)": -0.12}, {"member": "e⁻ + SiClI3 → SiClI2⁻ + I", "ωB97M-V": -0.4, "PBE0-D3(BJ)": -0.18, "r²SCAN-D4": -0.21, "B2GP-PLYP-D3(BJ)": -0.2, "CCSD(T)": -0.33}], "agreement": {"margin": 0.05, "all methods": {"on_each_member's_sign": {"agree": 2, "disagree": 1}, "on_each_pair's_order": {"agree": 3, "disagree": 0}}, "PBE0-D3(BJ) against ωB97M-V": {"on_each_member's_sign": {"agree": 2, "disagree": 1}, "on_each_pair's_order": {"agree": 3, "disagree": 0}, "mean_difference": 0.103, "mean_absolute_difference_as_percent_of_the_mean_size": 25.1, "mean_absolute_difference_in_changes_between_members_as_percent_of_their_mean_size": 16.7}, "r²SCAN-D4 against ωB97M-V": {"on_each_member's_sign": {"agree": 2, "disagree": 1}, "on_each_pair's_order": {"agree": 3, "disagree": 0}, "mean_difference": 0.0767, "mean_absolute_difference_as_percent_of_the_mean_size": 27.7, "mean_absolute_difference_in_changes_between_members_as_percent_of_their_mean_size": 20.8}, "B2GP-PLYP-D3(BJ) against ωB97M-V": {"on_each_member's_sign": {"agree": 2, "disagree": 1}, "on_each_pair's_order": {"agree": 3, "disagree": 0}, "mean_difference": 0.117, "mean_absolute_difference_as_percent_of_the_mean_size": 19.1, "mean_absolute_difference_in_changes_between_members_as_percent_of_their_mean_size": 11.3}, "CCSD(T) against ωB97M-V": {"on_each_member's_sign": {"agree": 3, "disagree": 0}, "on_each_pair's_order": {"agree": 3, "disagree": 0}, "mean_difference": -0.0267, "mean_absolute_difference_as_percent_of_the_mean_size": 11.1, "mean_absolute_difference_in_changes_between_members_as_percent_of_their_mean_size": 10.9}}}]}